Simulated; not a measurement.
{"title": "On GaF₃(01-12) with one added GaF₃ unit, one Ga atom takes 2 PMe₃", "sort": "ligand addition", "process": "A model of a step in thermal atomic layer etching. Materials and reagents are varied systematically, so this pair needn't be a known or workable etch.", "surface": "GaF₃(01-12) with one added GaF₃ unit. The reacting atom is the added Ga. It starts with 6 F as neighbours, of which 1 F is terminal.", "notation": "Each energy is that of its equation's right side less the left, so it's negative where energy is released. What isn't in square brackets is a gas. PMe₃ is trimethylphosphine.", "series": [{"series": "On fluorides and fluorinated surfaces, a metal atom takes 2 PMe₃", "what_changes": "the surface", "here": "GaF₃(01-12) with one added GaF₃ unit"}, {"series": "On surfaces of GaF₃, a metal atom takes 2 PMe₃", "what_changes": "the face or the site", "here": "GaF₃(01-12) with one added GaF₃ unit"}, {"series": "On GaF₃(01-12) with one added GaF₃ unit, one Ga atom takes 2 of a neutral base", "what_changes": "the ligand", "here": "PMe₃"}, {"series": "On GaF₃(01-12) with one added GaF₃ unit, one Ga atom takes one PMe₃ after another", "what_changes": "their number", "here": 2}], "method": {"slab": "The slab was cut from the crystal, at r²SCAN+rVV10's lattice, as a stoichiometric and nonpolar one whose ending the learned potential PET-MAD chose. Both its sides were relaxed in r²SCAN+rVV10 before its lowest atoms were held. One formula unit was then put on top, in the lowest place that the potential found, as a model of a rough surface. For this record DFT relaxed all but the 56 held atoms of the slab's 196 (Ga₄₉F₁₄₇), in a periodic cell of 14.21 by 14.21 Å at 86° (2.01 nm²) that is 32.5 Å high.", "dft": "Plane-wave PAW DFT in our DFT code, with a cutoff of 570 eV (around which the plane waves fade out), the Γ point alone, Gaussian smearing of 0.02 eV and a dipole correction. Each gas is one molecule in a box, at the same cutoff. Structures were converged on r²SCAN+rVV10's own forces, to 0.03 eV/Å unless a doubt says otherwise, by our optimiser, in which a learned potential only chooses the next point. Each energy is then a single point with a search for lower electronic states, magnetic ones included. The values in HSE06-D3(BJ), rev-vdW-DF2, RPBE and ωB97M-V are such single points on r²SCAN+rVV10's structures, and not those methods' own minima or saddles. RPBE has no dispersion term, so can put a state that dispersion binds, as it does a large adsorbed molecule, far too high.", "search": "Each changed surface was searched with the potential PET-MAD-S 1.6, learned from r²SCAN without spin, with D3(BJ) added, in 144 to 480 relaxations from random starts, short hot dynamics, ligands placed anew and hops of anions. Only forms in which every ligand is whole and bonded to the reacting atom, and no other metal atom has moved by over 1.6 Å, were counted. Those counts include a deeper search, from new starts and with more moves of anions, for the surface with 2 PMe₃ on its Ga atom and the surface without its Ga atom and 3 F. The vacancy was also searched without the limit on moves, which gained 0.1 eV at most. Molecules' shapes and spins were searched with the learned potential OrbMol-v2. DFT relaxed the lowest one or few of each, and its own lowest is given. A lower form may exist.", "crystal": "The bulk crystal is GaF₃ in the space group R-3c, relaxed in r²SCAN+rVV10, with a 5×5×5 mesh of k-points."}, "known_errors": ["This sort of step hasn't been checked against measurements on surfaces.", "A search with twice the effort and another seed led DFT to a form of one of the changed surfaces over 0.1 eV lower in 11 of 46 repeated cases (by up to 1.33 eV). Those repeats were made without any deeper search. On halides, slabs with 1.5 to 2.1 times the atoms changed 12 cases' energies by 0.076 eV on average (2.1% of their mean size), and by at most 0.22. VASP, on the same structures and where it found the same total moments, changed 26 cases' energies by 0.035 eV on average (1.3% of their mean size), and by at most 0.18. A finer k-mesh changed 24 cases' energies by 0.007 eV on average (0.2% of their mean size), and by at most 0.08.", "With two or more ligands on the atom, one search alone can miss a far lower form. ", "Molecules and crystals passed our check of the changes between like cases, against measured or tabulated enthalpies, which include the vibrations that these energies lack. r²SCAN+rVV10's mean errors, with their shares of the enthalpies' mean size, were 0.17 eV (5%) for 19 sublimations of halides, 0.10 eV (9%) for 13 gaseous dimers and adducts, 0.31 eV (33%) for 9 gas reactions that each exchange two to four F for Cl (half of it from InF₃ alone) and 0.33 eV (35%) for 4 reactions that form gaseous acetylacetonates. In the first two groups its values mostly lie above the enthalpies. On r²SCAN+rVV10's structures the four shares were 4, 8, 50 and 52% in HSE06-D3(BJ); 11, 10, 39 and 46% in rev-vdW-DF2; 43, 42, 41 and 53% in RPBE; 4, 5, 35 and 24% in ωB97M-V.", "Energies are electronic ones, extrapolated to no smearing, with no zero-point, thermal or entropy terms and no spin–orbit coupling. They hold for this slab and coverage, and the slab's size wasn't varied for this case.", "These are differences between minima. No barrier was calculated, nor any decomposition of the ligands, and each gas is the one written molecule, though some would condense or form larger ones."], "values": [{"quantity": "energy to take up the last ligand", "definition": "[the surface with 1 PMe₃ on its Ga atom] + PMe₃ → [the surface with 2 PMe₃ on its Ga atom]", "eV": {"r²SCAN+rVV10": -1.57, "HSE06-D3(BJ)": -1.56, "rev-vdW-DF2": -1.42, "RPBE": -0.6, "ωB97M-V": -1.47}, "agreement": "The 4 methods with dispersion agree on the sign, and span 0.15 eV, or 10% of r²SCAN+rVV10's value. RPBE, without dispersion, has the same sign as r²SCAN+rVV10."}, {"quantity": "energy for the atom to leave with its ligands", "definition": "[the surface with 2 PMe₃ on its Ga atom] → [the surface without its Ga atom and 3 F] + GaF₃(PMe₃)₂", "eV": {"r²SCAN+rVV10": 3.99, "HSE06-D3(BJ)": 3.68, "rev-vdW-DF2": 3.32, "RPBE": 1.38, "ωB97M-V": 3.85}, "agreement": "The 4 methods with dispersion agree on the sign, and span 0.67 eV, or 17% of r²SCAN+rVV10's value. RPBE, without dispersion, has the same sign as r²SCAN+rVV10."}, {"quantity": "energy for the atom to leave as its plain halide", "definition": "[the starting surface] → [the surface without its Ga atom and 3 F] + GaF₃", "eV": {"r²SCAN+rVV10": 3.0, "HSE06-D3(BJ)": 2.49, "rev-vdW-DF2": 2.16, "RPBE": 0.95, "ωB97M-V": 2.8}, "agreement": "The 4 methods with dispersion agree on the sign, and span 0.84 eV, or 28% of r²SCAN+rVV10's value. RPBE, without dispersion, has the same sign as r²SCAN+rVV10."}, {"quantity": "energy of the whole removal from this site", "definition": "[the starting surface] + 2 PMe₃ → [the surface without its Ga atom and 3 F] + GaF₃(PMe₃)₂", "eV": {"r²SCAN+rVV10": 0.36, "HSE06-D3(BJ)": -0.02, "rev-vdW-DF2": -0.17, "RPBE": -0.79, "ωB97M-V": 0.42}, "agreement": "The 4 methods with dispersion disagree on the sign, and span 0.59 eV, or 164% of r²SCAN+rVV10's value. RPBE, without dispersion, has the opposite sign to r²SCAN+rVV10."}, {"quantity": "energy of the whole removal from the bulk crystal", "definition": "[one Ga atom's share of the bulk crystal] + 2 PMe₃ → GaF₃(PMe₃)₂", "eV": {"r²SCAN+rVV10": 0.29, "HSE06-D3(BJ)": 0.03, "rev-vdW-DF2": -0.11, "RPBE": -0.6, "ωB97M-V": 0.37}, "agreement": "The 4 methods with dispersion disagree on the sign, and span 0.48 eV, or 166% of r²SCAN+rVV10's value. RPBE, without dispersion, has the opposite sign to r²SCAN+rVV10."}], "notes": ["In the search for the surface with 1 PMe₃ on its Ga atom, the learned potential met a form 1.49 eV below its own lowest, in which a ligand broke up or bonded to another atom than a metal's, and which DFT didn't calculate. That form was passed over, so the state may be metastable.", "In the search for the surface with 2 PMe₃ on its Ga atom, the learned potential met a form 1.58 eV below its own lowest, in which a ligand broke up or bonded to another atom than a metal's, and which DFT didn't calculate. That form was passed over, so the state may be metastable.", "With 2 PMe₃, the Ga atom has moved 2.1 Å from its site, and is already partly removed."], "states": {"about": "All of these are r²SCAN+rVV10's, unless a key names another method. An atom's number is its place in the cell, and a bonded neighbour is any atom within about 1.3 times the sum of the covalent radii. A slab's gap and edges are those of the whole thin slab at its k-points, surface states and underside included, so they aren't the material's own. Where a molecule has no bound empty level, its LUMO is a state of its box. The dipole is the whole cell's, and is positive where its positive end is on top. Numbers differ from state to state. Positions are those of the reacting atom, its ligands and their bonded neighbours, or of the atoms around a vacancy, with the vacuum along +z.", "each": [{"state": "the starting surface", "formula": "Ga₄₉F₁₄₇", "bonded_neighbours_Å": {"Ga193": "F195 1.72, F194 1.91, F196 1.93, F177 1.97, F184 1.98, F172 2.29"}, "bonds_that_tie_it_to_the_surface_Å": {"Ga193": [1.91, 1.93, 1.97, 1.98, 2.29]}, "bader_charges_e": {"Ga193": 2.18}, "gap_eV": {"r²SCAN+rVV10": 4.47, "HSE06-D3(BJ)": 6.02}, "band_edges_from_the_vacuum_eV": {"r²SCAN+rVV10": {"highest_filled": -10.18, "lowest_empty": -5.71}, "HSE06-D3(BJ)": {"highest_filled": -11.37, "lowest_empty": -5.35}}, "dipole_e_Å": 0.08, "positions_Å": "F172 0.56 9.53 14.96; F177 -1.67 8.30 16.71; F184 1.10 10.98 16.79; Ga193 -0.15 9.48 17.13; F194 -1.40 10.79 16.54; F195 -0.20 9.50 18.85; F196 1.08 8.05 16.71"}, {"state": "the surface with 1 PMe₃ on its Ga atom", "formula": "Ga₄₉PC₃H₉F₁₄₇", "other_starts_relaxed_by_dft_lie_higher_by_eV": [0.0, 0.31, 0.31], "bonded_neighbours_Å": {"Ga193": "F195 1.74, F194 1.83, F184 1.87, P197 2.33"}, "bonds_that_tie_it_to_the_surface_Å": {"Ga193": [1.83, 1.87]}, "ligands'_bonds_to_metal_atoms_Å": ["PMe₃: P197–Ga193 2.33"], "rise_from_its_starting_place_Å": 0.71, "bader_charges_e": {"Ga193": 1.77, "P197": 1.86, "sum over the ligands": 0.62}, "gap_eV": {"r²SCAN+rVV10": 4.46, "HSE06-D3(BJ)": 5.69}, "dipole_e_Å": 1.92}, {"state": "the surface with 2 PMe₃ on its Ga atom", "formula": "Ga₄₉P₂C₆H₁₈F₁₄₇", "other_starts_relaxed_by_dft_lie_higher_by_eV": [0.01, 0.2, 0.25], "bonded_neighbours_Å": {"Ga193": "F195 1.79, F194 1.95, F177 2.02, P197 2.36, P210 2.42"}, "bonds_that_tie_it_to_the_surface_Å": {"Ga193": [1.95, 2.02]}, "ligands'_bonds_to_metal_atoms_Å": ["PMe₃: P197–Ga193 2.36", "PMe₃: P210–Ga193 2.42"], "rise_from_its_starting_place_Å": 1.01, "bader_charges_e": {"Ga193": 1.66, "P197": 1.8, "P210": 1.79, "sum over the ligands": 0.85}, "gap_eV": {"r²SCAN+rVV10": 3.35, "HSE06-D3(BJ)": 4.29}, "band_edges_from_the_vacuum_eV": {"r²SCAN+rVV10": {"highest_filled": -6.81, "lowest_empty": -3.47}, "HSE06-D3(BJ)": {"highest_filled": -7.39, "lowest_empty": -3.1}}, "dipole_e_Å": 2.57, "positions_Å": "F177 -2.45 8.40 16.75; Ga193 -1.93 9.78 18.14; F194 -1.50 10.79 16.53; F195 -3.32 9.17 19.09; P197 -0.04 8.70 19.02; C198 1.60 9.36 18.64; C199 -0.10 6.92 18.76; C200 -0.27 8.93 20.81; H201 1.93 8.97 17.68; H202 2.30 9.02 19.41; H203 1.56 10.44 18.60; H204 0.69 6.44 19.34; H205 0.06 6.68 17.71; H206 -1.07 6.55 19.08; H207 -1.28 8.67 21.09; H208 0.44 8.30 21.35; H209 -0.08 9.97 21.07; P210 -2.20 11.99 19.07; C211 -3.66 12.78 18.36; C212 -2.53 11.94 20.86; C213 -0.82 13.13 18.81; H214 -4.54 12.15 18.50; H215 -3.50 12.92 17.29; H216 -3.81 13.75 18.83; H217 -2.84 12.93 21.21; H218 -3.33 11.22 21.04; H219 -1.64 11.63 21.40; H220 0.04 12.80 19.39; H221 -1.11 14.14 19.10; H222 -0.54 13.11 17.76"}, {"state": "PMe₃", "formula": "PC₃H₉", "bader_charges_e": {"P1": 1.6}}, {"state": "the surface without its Ga atom and 3 F", "formula": "Ga₄₈F₁₄₄", "other_starts_relaxed_by_dft_lie_higher_by_eV": [0.28, 0.46], "bonded_neighbours_Å": {"F172": "Ga44 1.84, Ga48 1.94", "F184": "Ga48 1.74", "F177": "Ga15 1.74", "Ga44": "F173 1.83, F96 1.84, F172 1.84, F171 1.85, F175 1.85", "Ga29": "F78 1.83, F135 1.84, F116 1.84, F77 1.85, F97 1.85"}, "gap_eV": {"r²SCAN+rVV10": 4.49, "HSE06-D3(BJ)": 6.03}, "dipole_e_Å": 0.01, "positions_Å": "Ga29 -2.14 11.32 14.68; Ga44 1.17 7.77 14.68; F172 1.01 9.45 15.44; F177 -2.69 8.33 16.70; F184 1.10 11.87 16.70"}, {"state": "GaF₃(PMe₃)₂", "formula": "GaP₂C₆H₁₈F₃", "bonded_neighbours_Å": {"Ga1": "F4 1.82, F2 1.82, F3 1.82, P18 2.43, P5 2.43"}, "bader_charges_e": {"Ga1": 1.85, "F2": -0.78, "F3": -0.78, "F4": -0.78, "P5": 1.78, "P18": 1.78}, "homo_lumo_gap_eV": {"r²SCAN+rVV10": 5.82, "HSE06-D3(BJ)": 6.13}, "positions_Å": "Ga1 9.04 11.03 8.85; F2 8.88 10.65 7.08; F3 7.56 11.47 9.82; F4 10.67 10.96 9.66; P5 9.37 13.38 8.32; C6 9.60 14.42 9.79; C7 10.82 13.70 7.28; C8 7.97 14.10 7.43; H9 10.47 14.07 10.34; H10 8.72 14.32 10.43; H11 9.73 15.47 9.52; H12 10.94 14.76 7.06; H13 11.71 13.34 7.80; H14 10.72 13.14 6.35; H15 7.83 13.55 6.50; H16 8.14 15.16 7.20; H17 7.08 13.99 8.03; P18 8.68 8.69 9.39; C19 8.72 8.34 11.17; C20 7.08 8.05 8.82; C21 9.91 7.57 8.66; H22 7.95 8.94 11.66; H23 8.56 7.28 11.38; H24 9.69 8.65 11.56; H25 7.02 8.18 7.74; H26 6.29 8.65 9.28; H27 6.94 7.00 9.08; H28 9.73 6.53 8.91; H29 9.89 7.70 7.57; H30 10.90 7.87 9.01"}, {"state": "GaF₃", "formula": "GaF₃", "bonded_neighbours_Å": {"Ga1": "F4 1.72, F2 1.72, F3 1.72"}, "bader_charges_e": {"Ga1": 2.07, "F4": -0.69}}]}, "run_times": ["r²SCAN+rVV10 relaxation in our DFT code, with the learned potential PET-MAD choosing the steps, 15 runs (192 to 222 atoms): 109 to 744 s each on 16 vCPUs (AMD EPYC, Intel Xeon).", "r²SCAN+rVV10 single point in our DFT code, with a search for lower electronic states, 15 runs (192 to 222 atoms): 132 to 778 s each on 16 vCPUs (AMD EPYC, Intel Xeon, Intel Xeon 6975P-C, Intel Xeon Platinum 8259CL).", "search for low forms with the learned potential PET-MAD and D3(BJ), 8 runs (192 to 222 atoms): 2,410 to 5,739 s each on 16 vCPUs (AMD EPYC, Intel Xeon).", "rev-vdW-DF2 single point in our DFT code, with a search for lower electronic states, 5 runs (192 to 222 atoms): 103 to 384 s each on 16 vCPUs (AMD EPYC, Intel Xeon, Intel Xeon Platinum 8259CL).", "RPBE single point in our DFT code, with a search for lower electronic states, 5 runs (192 to 222 atoms): 83 to 146 s each on 16 vCPUs (AMD EPYC, Intel Xeon).", "HSE06-D3(BJ) single point in our DFT code, with a search for lower electronic states, 3 runs (192 to 196 atoms): 747 to 936 s each on 16 vCPUs (Intel Xeon).", "a run of our DFT code that needed more memory, 3 runs (192 to 196 atoms): 757 to 2,303 s each on 16 vCPUs (AMD EPYC, Intel Xeon).", "ωB97M-V single point in our DFT code, with a search for lower electronic states, 3 runs (192 to 196 atoms): 1,040 to 5,273 s each on 32 vCPUs (AMD EPYC, Intel Xeon).", "HSE06-D3(BJ) single point in our DFT code, with a search for lower electronic states, 2 runs (209 to 222 atoms): 28 to 30 s each on one H100.", "ωB97M-V single point in our DFT code, with a search for lower electronic states, 2 runs (209 to 222 atoms): 85 to 101 s each on one H100.", "search for a molecule's low forms with the learned potential OrbMol-v2, 3 runs (4 to 30 atoms): 16 to 65 s each on 8 vCPUs (AMD EPYC, Intel Xeon).", "r²SCAN+rVV10 relaxation of a molecule in our DFT code, with the learned potential OrbMol-v2 choosing the steps, 3 runs (4 to 30 atoms): 16 to 55 s each on 16 vCPUs (AMD EPYC).", "r²SCAN+rVV10 single point of a molecule in our DFT code, with a search for lower electronic states, 2 runs (4 to 13 atoms): 29 to 38 s each on 8 vCPUs (AMD EPYC).", "rev-vdW-DF2 single point of a molecule in our DFT code, with a search for lower electronic states, 2 runs (4 to 13 atoms): 20 to 22 s each on 8 vCPUs (AMD EPYC).", "RPBE single point of a molecule in our DFT code, with a search for lower electronic states, 2 runs (4 to 13 atoms): 10 to 13 s each on 8 vCPUs (AMD EPYC).", "HSE06-D3(BJ) single point of a molecule in our DFT code, with a search for lower electronic states, 2 runs (4 to 13 atoms): 23 to 32 s each on 8 vCPUs (AMD EPYC).", "ωB97M-V single point of a molecule in our DFT code, with a search for lower electronic states, 2 runs (4 to 13 atoms): 61 to 83 s each on 8 vCPUs (AMD EPYC).", "r²SCAN+rVV10 single point of a molecule in our DFT code, with a search for lower electronic states (30 atoms): 58 s on 16 vCPUs (AMD EPYC).", "rev-vdW-DF2 single point of a molecule in our DFT code, with a search for lower electronic states (30 atoms): 36 s on 16 vCPUs (AMD EPYC).", "RPBE single point of a molecule in our DFT code, with a search for lower electronic states (30 atoms): 63 s on 16 vCPUs (Intel Xeon).", "HSE06-D3(BJ) single point of a molecule in our DFT code, with a search for lower electronic states (30 atoms): 116 s on 16 vCPUs (AMD EPYC).", "ωB97M-V single point of a molecule in our DFT code, with a search for lower electronic states (30 atoms): 186 s on 16 vCPUs (AMD EPYC).", "r²SCAN+rVV10 single point of the bulk crystal in our DFT code, with a search for lower electronic states (8 atoms): 5 s on 16 vCPUs (AMD EPYC).", "rev-vdW-DF2 single point of the bulk crystal in our DFT code, with a search for lower electronic states (8 atoms): 5 s on 16 vCPUs (AMD EPYC).", "RPBE single point of the bulk crystal in our DFT code, with a search for lower electronic states (8 atoms): 4 s on 16 vCPUs (AMD EPYC).", "HSE06-D3(BJ) single point of the bulk crystal in our DFT code, with a search for lower electronic states (8 atoms): 56 s on 16 vCPUs (AMD EPYC).", "ωB97M-V single point of the bulk crystal in our DFT code, with a search for lower electronic states (8 atoms): 18 s on one H200."]}